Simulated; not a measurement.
{"formula": "La2Mo2O7", "space_group": "I4_1/a", "property": "electronic permittivity and Born charges", "method": {"name": "HSE06 perturbation theory, with the ions held, on the structure from r²SCAN+U (U = 2.7 eV on Mo), in its magnetic order", "program": "dft", "known_error": "In our tests of HSE06 on 15 magnetic insulators, beside four in which it gave no value or didn't finish, the electronic permittivity was typically 6% from the measured one, and no crystal's mean error was much over 10%, except in two compounds of Eu, whose values were 20 and 51% too high, but no tested crystal had a moment on a 4d or 5d metal."}, "notes": ["The indices and the reflectance, at normal incidence, hold well below the gap and above the vibrations, and the polarisability is by Clausius and Mossotti's relation. A single permittivity is a mean over directions, and the single index and the reflectance follow from the mean electronic permittivity. The principal indices are listed lowest first, and the birefringence is their spread.", "Tensors have x along a and y in the plane of a and b, and a Born tensor is that of the atom at its site's listed position, with a row for each direction of the field. An element's sites are numbered in the structure's order.", "The structure's stability wasn't tested in HSE06.", "The remaining notes are on the crystal's structure and ground state.", "The gap in r²SCAN+U may be too narrow, but a U on Mo or W can also open a gap in a crystal that is really a metal.", "r²SCAN+U can choose the wrong magnetic order, or give one to a crystal that really has none.", "With a U, an order of the d orbitals can distort a crystal far more than it really does."], "caution": "Some of these results are doubtful; see the notes after them.", "values": {"electronic_permittivity": 6.08, "refractive_index": 2.47, "principal_refractive_indices": [2.461, 2.461, 2.477], "birefringence": 0.016, "reflectance_below_the_gap": 0.179, "electronic_polarisability_Å3_per_formula_unit": 22.5, "electronic_permittivity_tensor": [[6.06, 0, 0], [0, 6.06, 0], [0, 0, 6.14]], "born_charges_e": [{"site": "La", "mean": 4.16, "tensor": [[4.07, 0.06, -0.22], [-0.16, 4.28, 0.23], [0.19, 0.23, 4.13]]}, {"site": "Mo", "mean": 5.52, "tensor": [[5.72, -0.35, -1.0], [-0.31, 5.48, -0.8], [-1.28, -0.58, 5.36]]}, {"site": "O1", "mean": -2.82, "tensor": [[-2.82, -0.03, 0], [0.03, -2.82, 0], [0, 0, -2.82]]}, {"site": "O2", "mean": -2.78, "tensor": [[-1.75, 0.09, 0], [-0.41, -4.51, 0], [0, 0, -2.09]]}, {"site": "O3", "mean": -2.74, "tensor": [[-2.3, -0.58, -0.68], [-0.26, -2.93, -1.07], [-0.5, -1.21, -3.0]]}]}, "structure": {"origin_choice": 2, "cell": {"a": 7.515, "c": 10.624}, "sites": [["La", "8c", 0, 0, 0], ["Mo", "8d", 0, 0, 0.5], ["O", "4a", 0, 0.25, 0.125], ["O", "8e", 0, 0.25, 0.4219], ["O", "16f", 0.204, 0.0441, 0.6319]], "relaxed_in": "r²SCAN+U (U = 2.7 eV on Mo)", "starting_structure": "a calculated one from the Alexandria database"}, "ground_state": {"method": "r²SCAN+U", "program": "dft", "energy_above_hull_meV_per_atom": 0, "magnetic_order": "ferromagnetic"}, "notes_on_the_results": {"notes": ["Where the gap without exact exchange is narrow or closed, as it is here, HSE06's electronic permittivity can be far off.", "The remaining notes are on the crystal's structure and ground state.", "The crystal's relaxation began in space group Fd-3m with 22 atoms in the primitive cell, and didn't keep that symmetry.", "The gap depends on the magnetic order: on the k-points of the final runs in r²SCAN+U, an order with opposed spins at +16.7 meV per Mo has a gap about 0.3 eV wider than the given order's."]}, "run_times": {"this_property": ["HSE06 single point (22 atoms, 3×3×3 k-mesh, spin-polarised): 3.4 min on 16 vCPUs (Intel Xeon).", "HSE06 DFPT permittivity and Born charges with their ground state (22 atoms, 3×3×3 k-mesh, further k-points of its own for the field's response, spin-polarised): 3.5 min on 32 vCPUs (AMD EPYC).", "Together these used 2.7 vCPU-hours."]}}